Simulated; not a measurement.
{"formula": "NiRhAs", "space_group": "P4/nmm", "property": "relaxed structure and formation energy", "method": {"name": "r²SCAN", "program": "dft", "known_error": "On compounds other than oxides and halides in our tests, it missed measured formation enthalpies by 0.06 eV per atom and volumes by 1.6% on average. Its competing phases and elements may have used any of our builds. Put on one zero, their energies agreed within 0.13 meV per atom in nine of ten, but about one magnetic run in fifty ended in another state."}, "notes": ["A learned potential took the relaxation's first steps, and DFT finished it. No distortion of lower symmetry was looked for, except any that an order of spins or orbitals brings, so the crystal may be unstable against one.", "The hull is built from a list of measured and predicted phases of these elements, in the same method. Most of those were relaxed by a learned potential and then loosely by DFT, which in a few left the potential's cell as it was.", "In our tests the cohesive energies of 22 transition metals missed by 0.4 eV per atom on average, and a compound carries its elements' errors in proportion.", "The states at the Fermi level are averaged over about 0.1 eV.", "The formation energy is relative to ferromagnetic fcc Ni, fcc Rh and black As (not its usual form)."], "values": {"formation_energy_eV_per_atom": -0.427, "energy_above_hull_meV_per_atom": 0, "cohesive_energy_eV_per_atom": 4.75, "band_gap_eV": 0.0, "states_at_fermi_level_per_eV_per_atom": 0.14, "unenhanced_sommerfeld_coefficient_mJ_per_K2_per_mol_of_atoms": 0.33, "density_g_per_cm3": 10.01, "volume_Å3_per_atom": 13.08, "magnetic_order": "none", "dimensions_of_bonding": 3, "is_polar": false, "nearest_neighbours_Å": {"Ni–As": 2.36, "Rh–As": 2.37}, "neighbours": {"Ni": "4 As at 2.36 Å, 4 Ni at 2.54 Å and 4 Rh at 2.84 Å [NiAs₄ tetrahedron, angles 99 to 115°]", "Rh": "5 As (1 at 2.37 and 4 at 2.62 Å), 4 Ni at 2.84 Å and 4 Rh at 3.05 Å", "As": "4 Ni at 2.36 Å and 5 Rh (1 at 2.37 and 4 at 2.62 Å)"}, "lowest_mixture_of_other_formulas": [{"formula": "Rh2As", "space_group": "Fm-3m", "share_of_atoms": 0.5, "formation_energy_eV_per_atom": -0.525, "structure_is_from": "the Materials Project"}, {"formula": "Ni12As5", "space_group": "I4/m", "share_of_atoms": 0.345, "formation_energy_eV_per_atom": -0.224, "structure_is_by_analogy": true}, {"formula": "Ni11As8", "space_group": "P4_12_12", "share_of_atoms": 0.154, "formation_energy_eV_per_atom": -0.309, "structure_is_from": "the Materials Project"}], "energy_above_that_mixture_meV_per_atom": -40}, "measured": ["Measured at an unlisted temperature: a = 3.550 Å and c = 6.157 Å (Vymazalova et al., The Canadian Mineralogist, 2012; COD 9015763). The relaxed volume is 1.2% larger. In the measured cell, the relaxed fractional coordinates put every atom within 0.01 Å of its measured place.", "Measured: density 10.19 g/cm³ (zaccariniite, Cu2Sb type, calculated from X-ray cell).", "Measured: volume 12.93 Å³/atom (diffraction).", "Measured: volume 13.05 Å³/atom (diffraction)."], "structure": {"origin_choice": 2, "cell": {"a": 3.586, "c": 6.105}, "sites": [["Ni", "2a", 0.75, 0.25, 0], ["Rh", "2c", 0.25, 0.25, 0.3618], ["As", "2c", 0.25, 0.25, 0.7493]], "relaxed_in": "r²SCAN", "before_relaxation": {"source": "a measured one from the Crystallography Open Database", "space_group": "P4/nmm", "origin_choice": 2, "cell": {"a": 3.55, "c": 6.157}, "sites": [["Ni", "2a", 0.75, 0.25, 0], ["Rh", "2c", 0.25, 0.25, 0.3604], ["As", "2c", 0.25, 0.25, 0.7508]]}}, "notes_on_the_results": {"notes": ["Through its 4 As, Ni shares edges with 4 Ni and 4 Rh, and corners with 4 Ni (Ni–As–Ni 99°) and 12 Rh. Through its 5 As, Rh shares edges with 4 Ni and 8 Rh, and corners with 12 Ni and 4 Rh (Rh–As–Rh 150°).", "Learned potentials relaxed some other structures of this formula and put them higher, and DFT didn't calculate them. The nearest is in space group P-62m, and is estimated to lie about 105 meV per atom higher.", "The relaxed crystal is itself among the listed phases, one from the Materials Project, and the Materials Project or the COD lists a sample in its space group.", "No lower state came from starting with parallel spins.", "Its electrons could fill whole bands, but these overlap the next by at least 1.52 eV."]}, "run_times": {"relaxation_and_ground_state": ["r²SCAN single point, 5 runs (6 atoms): from 6 s (384 k-points, light settings) to 10 s (1,152 k-points) on 4 vCPUs (AMD EPYC), summing to 39 s.", "r²SCAN relaxation (6 atoms, 486 k-points, 6 steps): 18 s on 4 vCPUs (AMD EPYC).", "r²SCAN single point with band energies (6 atoms, 576 k-points, bands at 260 k-points): 14 s on 4 vCPUs (AMD EPYC).", "Together these used 4.7 vCPU-minutes."]}}